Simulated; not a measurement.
{"reaction": "GeMe3(nBu) → GeMe3 + nBu", "what": "Loss of nBu from butyltrimethylgermane as a radical, in the gas", "ligands": {"Me": "methyl", "nBu": "butyl"}, "about": "Each species is calculated as one uncharged molecule in vacuum, in its lowest form found, whatever its form in a real solid, liquid or vapour. Molecules are chosen to fill series, and some have never been made.", "series": ["Loss of nBu from MMe3(nBu) as a radical, in the gas", "Loss of X from GeMe3X as a radical, in the gas"], "method": {"program": "The DFT code, in Gaussian basis sets, with all electrons and scalar relativity (X2C).", "structures": "Shapes, conformers and spins were searched with the learned potential OrbMol-v2. The lowest few of each spin were then relaxed in PBE0-D3(BJ), which also gave the harmonic vibrations. That used x2c-TZVPPall on C and H, and the energies' basis on other atoms.", "energies": "Single points on those structures, each with a search for lower electronic states, in x2c-TZVPPall (quadruple zeta from K on) with added diffuse functions, and with no counterpoise correction. Open shells are unrestricted, and so is a singlet where that lowers it. Each species has the spin that is lowest in ωB97M-V, which is the main method. ωB97M(2) is a double hybrid.", "CCSD(T)": "On restricted Hartree–Fock orbitals, in x2c-TZVPPall, plus MP2's change on going to x2c-QZVPPall with added diffuse functions. Hf to Hg instead have cc-pwCVTZ-PP and cc-pwCVQZ-PP, with core potentials. The valence is correlated, with any shells just under it, and the rest is frozen. It isn't extrapolated to a complete basis.", "thermal_terms": "An ideal gas at 1 bar, of rigid rotors with PBE0-D3(BJ)'s unscaled harmonic vibrations. The entropy of modes under about 100 cm⁻¹ is damped by Grimme's formula. Only one conformer counts, so entropies and free energies of floppy molecules are rough. All the methods share these terms, and the spin–orbit shift.", "charges_and_bond_orders": "Intrinsic charges and spin populations come from the DFT code's own form of intrinsic atomic orbitals, and bond orders are Wiberg–Mayer indices in similar orbitals.", "spin_orbit_coupling": "Only degenerate radicals' first-order lowering is counted, from their PBE0 orbitals, or for a free atom from the DFT code's built-in PBE atom."}, "check_against_measurements": "On 36 measured main-group bond enthalpies (nearly all to H, halogens or alkyls, and none of them to Ga or In), ωB97M-V is off by a mean of 10 kJ/mol (3.1%), and passes the marks that were set beforehand. Its changes between like molecules are 18% off, and 40 of the 40 clear ones have the right sign. The other methods' mean errors are PBE0-D3(BJ) 4.7% on 39, r²SCAN-D4 5.4% on 39, ωB97M(2) 3.3%, CCSD(T) 3.3% on 38. Cases that the two ωB97M functionals were probably fitted to don't count for those.", "check_of_the_search": "Of 139 random reactions that were searched again, with 2.5 times the effort and other random starts, 0 of 263 species and 2 of 32 saddles came out over 4 kJ/mol lower. The largest fall in a barrier was 41 kJ/mol (13%). The reaction enthalpies moved by a mean of 0.1 kJ/mol (0.04%). That leaves out 1 whose repeat hadn't ended.", "products_less_reactants": {"enthalpy_at_298_K_kJ_per_mol": {"ωB97M-V": 322.8, "PBE0-D3(BJ)": 311.8, "r²SCAN-D4": 294.9, "ωB97M(2)": 331.7, "CCSD(T)": 330.0}, "agreement": "The 5 values agree on its sign. They span 37 kJ/mol, or 11% of ωB97M-V's.", "its_parts_kJ_per_mol": {"ωB97M-V electronic energy": 337.4, "spin–orbit shift": 0.0, "PBE0-D3(BJ) zero-point energy": -17.4, "heating to 298 K": 2.8}, "PBE0-D3(BJ)_entropy_at_298_K_J_per_mol_K": 194, "ωB97M-V_Gibbs_energy_at_1_bar_kJ_per_mol": {"298 K": 265, "500 K": 224, "700 K": 183}, "D3(BJ)_dispersion's_part_of_PBE0's_value_kJ_per_mol": 13.6}, "the_broken_bond_in_PBE0-D3(BJ)": {"ligand": "nBu", "distances_Å": {"Ge–C": 1.959}, "bond_order": 0.89, "relaxed_force_constant_N_per_m": 250, "ligand's_intrinsic_charge_e": -0.24, "ligand's_Bader_charge_e": -0.39, "electronic_energy_to_part_the_unrelaxed_fragments_kJ_per_mol": 361, "their_relaxation_afterwards_kJ_per_mol": {"the rest": 0, "the ligand": -35}}, "ceilings_on_the_rate": {"method": "A rough ceiling, as no path was searched: the equilibrium constant, times the rate at which the two products would rejoin if every collision of hard spheres 5 Å across did so, and at most kT/h. A barrier to rejoining, a change of spin or the need to line up makes the real rate lower, perhaps by powers of ten. It's the forward rate alone, in the high-pressure limit, so a small molecule at a reactor's pressure can be far slower, and a surface far faster. The rates aren't checked against measurements, and an error of 10 kJ/mol changes one 8-fold at 300 °C. The methods share their entropies, whose error can be tenfold too, and isn't in the spread.", "200 °C": {"log10_of_the_rate_per_s": {"ωB97M-V": -15.6, "PBE0-D3(BJ)": -14.3, "r²SCAN-D4": -12.5, "ωB97M(2)": -16.5, "CCSD(T)": -16.4}, "spread_across_methods_in_powers_of_ten": 4.1, "in_ωB97M-V": {"set_by": "the products' parting", "ΔH_kJ_per_mol": 322, "log10_of_the_prefactor_of_exp(−ΔH/RT)_per_s": 20.0}}, "300 °C": {"log10_of_the_rate_per_s": {"ωB97M-V": -9.3, "PBE0-D3(BJ)": -8.3, "r²SCAN-D4": -6.8, "ωB97M(2)": -10.1, "CCSD(T)": -10.0}, "spread_across_methods_in_powers_of_ten": 3.4, "in_ωB97M-V": {"set_by": "the products' parting", "ΔH_kJ_per_mol": 322, "log10_of_the_prefactor_of_exp(−ΔH/RT)_per_s": 20.0}}, "400 °C": {"log10_of_the_rate_per_s": {"ωB97M-V": -4.9, "PBE0-D3(BJ)": -4.1, "r²SCAN-D4": -2.8, "ωB97M(2)": -5.6, "CCSD(T)": -5.5}, "spread_across_methods_in_powers_of_ten": 2.9, "in_ωB97M-V": {"set_by": "the products' parting", "ΔH_kJ_per_mol": 321, "log10_of_the_prefactor_of_exp(−ΔH/RT)_per_s": 20.0}}}, "species": [{"species": "GeMe3(nBu)", "name": "butyltrimethylgermane", "formula": "C7H18Ge", "spin": "singlet", "starts_relaxed": {"by the learned potential": 32, "by DFT, until clearly higher": 3}, "in_PBE0-D3(BJ)": {"bonds_to_the_centre": [{"ligand": "Me", "count": 3, "distances_Å": {"Ge–C": 1.952}, "bond_order": 0.91, "relaxed_force_constant_N_per_m": 256, "ligand's_intrinsic_charge_e": -0.26}, {"ligand": "nBu", "count": 1, "distances_Å": {"Ge–C": 1.959}, "bond_order": 0.89, "relaxed_force_constant_N_per_m": 250, "ligand's_intrinsic_charge_e": -0.24}], "angles_degrees": {"C–Ge–C": [109, 110]}, "centre's_charge_e": {"intrinsic": 1.02, "Bader": 1.6}, "dipole_moment_D": 0.11, "highest_filled_level_eV": -7.52, "orbital_gap_eV": 7.26, "zero_point_energy_kJ_per_mol": 609.0, "entropy_at_298_K_J_per_mol_K": 479, "strongest_harmonic_infrared_bands_[cm⁻¹,km/mol]": [[606, 54], [837, 145], [3040, 50], [3114, 89], [3143, 69]], "atoms_Å": "Ge 0.000 0.000 0.000; C -1.477 -0.597 -1.128; H -1.968 -1.466 -0.687; H -1.114 -0.874 -2.119; H -2.218 0.195 -1.243; C 0.856 1.553 -0.819; H 1.221 1.303 -1.816; H 1.702 1.888 -0.218; H 0.147 2.378 -0.908; C 1.309 -1.439 0.175; H 2.156 -1.122 0.786; H 0.856 -2.314 0.644; H 1.687 -1.733 -0.805; C 0.911 1.853 5.053; C -0.164 1.352 4.104; C 0.379 0.984 2.732; C -0.688 0.485 1.769; H 1.402 2.744 4.655; H 0.499 2.110 6.031; H 1.683 1.095 5.207; H -0.663 0.478 4.536; H -0.941 2.115 3.987; H 1.157 0.222 2.853; H 0.884 1.859 2.306; H -1.191 -0.394 2.185; H -1.462 1.247 1.634"}}, {"species": "GeMe3", "name": "trimethylgermanium", "formula": "C3H9Ge", "spin": "doublet", "⟨S²⟩_in_ωB97M-V": 0.751, "starts_relaxed": {"by the learned potential": 16, "by DFT, until clearly higher": 1}, "in_PBE0-D3(BJ)": {"bonds_to_the_centre": [{"ligand": "Me", "count": 3, "distances_Å": {"Ge–C": 1.962}, "bond_order": 0.94, "relaxed_force_constant_N_per_m": 238, "ligand's_intrinsic_charge_e": -0.24}], "angles_degrees": {"C–Ge–C": [110]}, "centre's_charge_e": {"intrinsic": 0.71, "Bader": 1.12}, "centre's_intrinsic_spin_population": 0.85, "dipole_moment_D": 0.63, "highest_filled_level_eV": -5.24, "orbital_gap_eV": 3.33, "zero_point_energy_kJ_per_mol": 285.1, "entropy_at_298_K_J_per_mol_K": 354, "strongest_harmonic_infrared_bands_[cm⁻¹,km/mol]": [[592, 64], [840, 120], [3043, 33], [3132, 24], [3158, 20]], "atoms_Å": "Ge 0.000 0.000 0.000; C 1.305 0.403 -1.408; H 0.815 0.469 -2.379; H 1.784 1.363 -1.193; H 2.074 -0.368 -1.454; C -1.364 1.409 0.058; H -0.885 2.368 0.274; H -2.096 1.201 0.838; H -1.881 1.484 -0.898; C 0.912 -0.106 1.733; H 1.391 0.853 1.950; H 1.676 -0.882 1.718; H 0.201 -0.328 2.529"}}, {"species": "nBu", "name": "butyl radical", "formula": "C4H9", "smiles": "[CH2]CCC", "spin": "doublet", "⟨S²⟩_in_ωB97M-V": 0.753}], "run_times": ["search over shapes, conformers and spins, with the learned potential OrbMol-v2, 3 runs (13 to 26 atoms): 29 to 203 s each on 4 vCPUs (AMD EPYC).", "PBE0-D3(BJ) relaxations and vibrations, in the DFT code (26 atoms): 402 s on 8 vCPUs (AMD EPYC).", "single points in four functionals, with PBE0's charges and bond orders, in the DFT code (26 atoms): 207 s on 8 vCPUs (AMD EPYC).", "PBE0-D3(BJ) relaxations and vibrations, in the DFT code, 2 runs (13 atoms): 25 to 67 s each on 4 vCPUs (AMD EPYC).", "single points in four functionals, with PBE0's charges and bond orders, in the DFT code, 2 runs (13 atoms): 35 to 63 s each on 4 vCPUs (AMD EPYC).", "CCSD(T) in a triple-zeta basis, and MP2 in a quadruple-zeta one, in the DFT code (26 atoms): 22 s on one H200.", "CCSD(T) in a triple-zeta basis, and MP2 in a quadruple-zeta one, in the DFT code (13 atoms): 96 s on 16 vCPUs (AMD EPYC).", "CCSD(T) in a triple-zeta basis, and MP2 in a quadruple-zeta one, in the DFT code (13 atoms): 103 s on 8 vCPUs (AMD EPYC).", "PBE0-D3(BJ) single points of the two unrelaxed fragments, in the DFT code (13 atoms): 7 s on 8 vCPUs (AMD EPYC)."]}